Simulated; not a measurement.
{"formula": "C9H9N3O2S2", "space_group": "P-1", "property": "spin–orbit splittings at the band edges", "method": {"name": "r²SCAN with spin–orbit coupling", "program": "dft", "known_error": "In our tests on 11 semiconductors with no atom heavier than tellurium, r²SCAN's split-off energies were typically 5% under the measured ones (in Carrier and Wei, arXiv:cond-mat/0403409), while its gaps are usually too narrow, and its spin splittings have had only one test against measurement (Sakano et al., arXiv:1205.3005)."}, "notes": ["The bands, and so the gap, were made self-consistent with spin–orbit coupling, with no atom moved.", "The crystal has an inversion, which with time reversal keeps every level twofold, so no band's spins are split.", "Coordinates of k are in the reciprocal axes of the conventional cell.", "The remaining notes are on the crystal's structure and ground state.", "In a crystal of molecules, the gap in r²SCAN+rVV10 was typically 35 to 45% narrower than by G₀W₀ in our tests."], "values": {"r²SCAN_gap_without_the_coupling_eV": 3.48, "r²SCAN_gap_with_the_coupling_eV": 3.48, "valence_top_at": "zone-boundary point k = (0.5, 0.5, 0.5)", "conduction_bottom_at": "zone-boundary point k = (0.5, 0.5, 0)", "valence_spin_splitting_meV": 0, "valence_spin_splitting_coefficient_α_eV_Å": 0, "conduction_spin_splitting_meV": 0, "conduction_spin_splitting_coefficient_α_eV_Å": 0}, "structure": {"cell": {"a": 6.441, "b": 7.673, "c": 11.076, "alpha": 74.91, "beta": 85.05, "gamma": 74.43}, "sites": [["C", "2i", 0.0299, 0.3349, 0.3774], ["C", "2i", 0.1075, 0.2305, 0.9755], ["C", "2i", 0.1515, 0.6844, 0.6871], ["C", "2i", 0.1999, 0.1669, 0.8718], ["C", "2i", 0.2259, 0.2955, 0.0453], ["C", "2i", 0.323, 0.3009, 0.5146], ["C", "2i", 0.4126, 0.1716, 0.8389], ["C", "2i", 0.4677, 0.7625, 0.0926], ["C", "2i", 0.4384, 0.2975, 0.012], ["H", "2i", 0.0568, 0.7735, -0.0038], ["H", "2i", 0.1006, 0.8056, 0.7269], ["H", "2i", 0.1092, 0.1143, 0.8176], ["H", "2i", 0.2079, 0.5581, 0.761], ["H", "2i", 0.1544, 0.3424, 0.1271], ["H", "2i", 0.2841, 0.7069, 0.6218], ["H", "2i", 0.3029, 0.7617, 0.1211], ["H", "2i", 0.3581, 0.5575, 0.4059], ["H", "2i", 0.4685, 0.657, 0.9309], ["O", "2i", 0.232, 0.9477, 0.2765], ["O", "2i", 0.4465, 0.947, 0.6932], ["N", "2i", 0.1165, 0.4742, 0.3414], ["N", "2i", 0.2788, 0.4531, 0.4185], ["N", "2i", 0.4797, 0.2749, 0.5914], ["S", "2i", 0.1455, 0.1667, 0.51], ["S", "2i", 0.4613, 0.9075, 0.2917]], "relaxed_in": "r²SCAN+rVV10", "starting_structure": "a measured one from the Crystallography Open Database"}, "ground_state": {"method": "r²SCAN+rVV10", "program": "dft", "energy_above_hull_meV_per_atom": 266, "magnetic_order": "none"}, "notes_on_the_results": {"notes": ["Without the coupling, neither edge is a threefold level that lies clear of the other bands, so no split-off energy is given.", "The remaining notes are on the crystal's structure and ground state.", "Its volume ends 7% smaller than in the measured structure from which it began. The calculation leaves out thermal and zero-point expansion."]}, "run_times": {"this_property": ["r²SCAN single point, 2 runs (50 atoms): 14 s (24 k-points) and 16 s (90 k-points) on 16 vCPUs.", "r²SCAN single point with band energies, 3 runs (50 atoms, 24 k-points): from 12 s (bands at 30 k-points) to 16 s (bands at 45 k-points) on 16 vCPUs (AMD EPYC), summing to 44 s.", "r²SCAN+SOC single point with band energies (50 atoms, 24 k-points, with a search for the band edges over many further k-points): 31 s on 16 vCPUs (AMD EPYC).", "Together these used 28 vCPU-minutes."]}}